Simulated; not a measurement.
{"formula": "Sc4AsPTe2", "space_group": "P2/m", "property": "relaxed structure and formation energy", "method": {"name": "r²SCAN", "program": "dft", "known_error": "On compounds other than oxides and halides in our tests, it missed measured formation enthalpies by 0.06 eV per atom and volumes by 1.6% on average. Its competing phases and elements may have used any of our builds. Put on one zero, their energies agreed within 0.13 meV per atom in nine of ten, but about one magnetic run in fifty ended in another state."}, "notes": ["A learned potential took the relaxation's first steps, and DFT finished it. No distortion of lower symmetry was looked for, except any that an order of spins or orbitals brings, so the crystal may be unstable against one.", "The values with spin–orbit coupling rest on a further run, with no atom moved. All the others leave it out.", "The hull is built from a list of measured and predicted phases of these elements, in the same method. Most of those were relaxed by a learned potential and then loosely by DFT, which in a few left the potential's cell as it was.", "In our tests the cohesive energies of 22 transition metals missed by 0.4 eV per atom on average, and a compound carries its elements' errors in proportion.", "The states at the Fermi level are averaged over about 0.1 eV.", "A label such as Sc1 counts that element's sites, in the structure's order.", "The formation energy is relative to hcp Sc (ferromagnetic in r²SCAN, unlike the real metal; the moments lower that metal by about 40 meV per Sc atom), black As (not its usual form), black P (measured enthalpies usually start from red P or else from white P, which lies higher) and trigonal Te.", "Our list of phases has no other structure of this formula, so none was compared."], "structure": {"cell": {"a": 6.835, "b": 3.939, "c": 7.038, "beta": 108.82}, "sites": [["Sc", "2m", 0.2703, 0, 0.7917], ["Sc", "2n", 0.2435, 0.5, 0.2111], ["As", "1a", 0, 0, 0], ["P", "1e", 0.5, 0.5, 0], ["Te", "1f", 0, 0.5, 0.5], ["Te", "1g", 0.5, 0, 0.5]], "relaxed_in": "r²SCAN", "before_relaxation": {"source": "a calculated one from the Alexandria database", "space_group": "P2/m", "cell": {"a": 6.828, "b": 3.945, "c": 7.058, "beta": 108.87}, "sites": [["Sc", "2m", 0.2708, 0, 0.7923], ["Sc", "2n", 0.2444, 0.5, 0.2109], ["As", "1a", 0, 0, 0], ["P", "1e", 0.5, 0.5, 0], ["Te", "1f", 0, 0.5, 0.5], ["Te", "1g", 0.5, 0, 0.5]]}}, "values": {"formation_energy_eV_per_atom": -1.543, "energy_above_hull_meV_per_atom": 38, "cohesive_energy_eV_per_atom": 4.91, "band_gap_eV": 0.0, "states_at_fermi_level_per_eV_per_atom": 0.46, "unenhanced_sommerfeld_coefficient_mJ_per_K2_per_mol_of_atoms": 1.09, "density_g_per_cm3": 5.01, "volume_Å3_per_atom": 22.42, "magnetic_order": "none", "formation_energy_with_spin_orbit_eV_per_atom": -1.539, "band_gap_with_spin_orbit_eV": 0.0, "states_at_fermi_level_with_spin_orbit_per_eV_per_atom": 0.46, "dimensions_of_bonding": 3, "is_polar": false, "nearest_neighbours_Å": {"Sc–P": 2.64, "Sc–As": 2.69, "Sc–Te": 2.96}, "neighbours": {"Sc1": "2 P at 2.65 Å, 1 As at 2.70 Å, 3 Te (1 at 2.96 and 2 at 3.01 Å) and 3 Sc (1 at 3.54 and 2 at 3.60 Å) [ScP₂AsTe₃ octahedron, angles 82 to 96°]", "Sc2": "1 P at 2.64 Å, 2 As at 2.69 Å, 3 Te (2 at 2.96 and 1 at 3.01 Å) and 3 Sc (2 at 3.60 and 1 at 3.68 Å) [ScPAs₂Te₃ octahedron, angles 83 to 95°]", "As": "6 Sc (4 at 2.69 and 2 at 2.70 Å)", "P": "6 Sc (2 at 2.64 and 4 at 2.65 Å)", "Te1": "6 Sc at 3.01 Å", "Te2": "6 Sc at 2.96 Å"}, "lowest_mixture_of_other_formulas": [{"formula": "Sc2AsTe", "space_group": "P6_3/mmc", "share_of_atoms": 0.5, "formation_energy_eV_per_atom": -1.547, "structure_is_by_analogy": true}, {"formula": "Sc2PTe", "space_group": "P6_3/mmc", "share_of_atoms": 0.5, "formation_energy_eV_per_atom": -1.615, "structure_is_by_analogy": true}], "energy_above_that_mixture_meV_per_atom": 38}, "notes_on_the_results": {"notes": ["Through its 1 As, 2 P and 3 Te, Sc1 shares edges with 12 Sc, and corners with 6 Sc (Sc–P/As/Te–Sc 180°). Through its 2 As, 1 P and 3 Te, Sc2 shares edges with 12 Sc, and corners with 6 Sc (Sc–P/As/Te–Sc 180°).", "No lower state came from starting with parallel spins."]}, "run_times": {"relaxation_and_ground_state": ["The learned potential PET-MAD, first guess at the structure, which DFT may not use (8 atoms): 11 s on 4 vCPUs (AMD EPYC).", "r²SCAN single point, 4 runs (8 atoms): from 15 s (200 k-points, light settings) to 24 s (200 k-points, spin-polarised, light settings) on 4 vCPUs (AMD EPYC), summing to 79 s.", "r²SCAN single point (8 atoms, 490 k-points): 10 s on 16 vCPUs (AMD EPYC).", "r²SCAN relaxation (8 atoms, 240 k-points, 5 steps): 12 s on 16 vCPUs (AMD EPYC).", "r²SCAN single point with band energies (8 atoms, 250 k-points, bands at 354 k-points): 12 s on 16 vCPUs (AMD EPYC).", "r²SCAN single point with density of states (8 atoms, 96 k-points, 768-point k-mesh for the density of states): 10 s on 16 vCPUs (AMD EPYC).", "r²SCAN+SOC single point with density of states (8 atoms, 96 k-points, 768-point k-mesh for the density of states): 31 s on 16 vCPUs (AMD EPYC).", "Together these used 26 vCPU-minutes."]}}